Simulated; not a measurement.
{"formula": "V8C7", "space_group": "P4_332", "property": "electric field gradients and quadrupole couplings", "method": {"name": "r²SCAN", "program": "dft", "known_error": "In our tests on 74 crystals, 83 quadrupole couplings of various elements lay typically 10% from the measured ones, and within 25% four times in five, though small ones can be far off."}, "notes": ["The gradients are for atoms at rest. Vzz is the tensor's principal value of largest size. A coupling is the size of eQVzz/h, for the isotope's tabulated quadrupole moment Q (Stone, IAEA, INDC(NDS)-0833, 2021). A site's number counts its element's sites in the structure's order.", "At C1, C2 and C3, a coarser mesh of k-points may change the gradient by up to a quarter, or by 0.04 × 10²¹ V/m² where it is small."], "values": {"sites": {"V1": {"Vzz_1e21_V_per_m2": 0.42, "asymmetry": 0.0, "Vzz_axis": "along ⟨111⟩", "isotope": "51V", "quadrupole_coupling_size_MHz": 0.53, "highest_NQR_line_MHz": 0.114}, "V2": {"Vzz_1e21_V_per_m2": 3.07, "asymmetry": 0.2, "Vzz_axis": "towards a neighbouring C", "isotope": "51V", "quadrupole_coupling_size_MHz": 3.86, "highest_NQR_line_MHz": 0.824}, "C1": {"Vzz_1e21_V_per_m2": -0.12, "asymmetry": 0.0}, "C2": {"Vzz_1e21_V_per_m2": 0.46, "asymmetry": 0.01}, "C3": {"Vzz_1e21_V_per_m2": -1.33, "asymmetry": 0.19}}}, "structure": {"cell": {"a": 8.3}, "sites": [["V", "8c", 0.3783, 0.3783, 0.3783], ["V", "24e", 0.1051, 0.1312, 0.8779], ["C", "4a", 0.125, 0.125, 0.125], ["C", "12d", 0.125, 0.3742, 0.8758], ["C", "12d", 0.125, 0.6293, 0.6207]], "relaxed_in": "r²SCAN", "starting_structure": "a calculated one from the Materials Project"}, "ground_state": {"method": "r²SCAN", "program": "dft", "energy_above_hull_meV_per_atom": 3, "magnetic_order": "none"}, "notes_on_the_results": {"notes": ["By Löwdin's projections, V1's d orbitals hold 3.81 electrons, and dxy + dx²−y² − (dxz + dyz)/2 − dz² is +0.03, with z along the axis of Vzz; V2's d orbitals hold 3.84 electrons, and dxy + dx²−y² − (dxz + dyz)/2 − dz² is −0.06, with z along the axis of Vzz. These counts move charge from anions to cations, so they compare only between sites with like neighbours, and to about 0.03 electron. A positive imbalance makes Vzz more positive, but uneven p orbitals, which aren't counted, often outweigh it."]}, "run_times": {"this_property": ["r²SCAN single point with electric field gradients, 2 runs (60 atoms): 22 s (5×5×5 k-mesh) and 40 s (256 k-points) on 16 vCPUs (AMD EPYC).", "r²SCAN single point (60 atoms, 256 k-points): 64 s on 16 vCPUs (AMD EPYC).", "Together these used 34 vCPU-minutes."]}}